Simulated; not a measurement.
{"formula": "CuSn(NH3)2(OH)6", "space_group": "P-1", "property": "dielectric response", "method": {"name": "r²SCAN+rVV10 finite displacements for the vibrations and the Born charges, by forces and Berry phases, and HSE06 perturbation theory for the electronic permittivity, at 0 K, in its magnetic order", "program": "dft", "known_error": "In our tests of this method on magnetic insulators in which HSE06 gave a value, most of them with a U, the electronic permittivity was typically 5% from the measured one (12 crystals, whose mean errors reached 10%), and the static one typically 7% (15, many measured at room temperature, whose mean errors reached 21%), but no tested crystal was molecular or hydrogen-bonded or was made of layers or chains."}, "notes": ["Perturbation theory here doesn't take r²SCAN with spin, so the electronic permittivity is HSE06's, on the same structure.", "Harmonic stretches of bonds to H lie several per cent above the real ones.", "Any group that turns in the real crystal, and would add to the static permittivity, is held here in one orientation.", "The indices and the reflectance, at normal incidence, hold well below the gap and above the vibrations, and the polarisability is by Clausius and Mossotti's relation. A single permittivity is a mean over directions, and the single index and the reflectance follow from the mean electronic permittivity. The principal indices are listed lowest first, and the birefringence is their spread.", "Tensors have x along a and y in the plane of a and b, and a Born tensor is that of the atom at its site's listed position, with a row for each direction of the field. An element's sites are numbered in the structure's order.", "The listed frequencies are harmonic, at Γ and transverse, with each degenerate set given once. Stability away from Γ wasn't calculated.", "The values leave out spin–orbit coupling.", "The remaining notes are on the crystal's structure and ground state.", "r²SCAN binds monovalent Cu in oxides too weakly against divalent Cu and the metal, by about 0.1 eV for each Cu atom in our test against measurement. So it makes Cu₂O unstable against CuO and Cu, though the real one is stable.", "Without a U, the gap in r²SCAN+rVV10 of a compound with moments on an open d shell can be several times too narrow.", "r²SCAN+rVV10 can choose the wrong magnetic order, or give one to a crystal that really has none."], "structure": {"cell": {"a": 4.8, "b": 5.536, "c": 6.584, "alpha": 107.72, "beta": 91.88, "gamma": 93.11}, "sites": [["N", "2i", 0.2541, 0.3101, 0.0541], ["H", "2i", 0.1811, 0.4747, 0.1482], ["H", "2i", 0.2313, 0.6516, 0.6261], ["H", "2i", 0.2873, 0.337, 0.9088], ["H", "2i", 0.3968, 0.9789, 0.2492], ["H", "2i", 0.4255, 0.2945, 0.548], ["H", "2i", 0.4429, 0.2932, 0.1218], ["Cu", "1a", 0, 0, 0], ["Sn", "1b", 0, 0, 0.5], ["O", "2i", 0.2108, 0.8888, 0.2161], ["O", "2i", 0.2466, 0.331, 0.6135], ["O", "2i", 0.283, 0.8329, 0.6477]], "relaxed_in": "r²SCAN+rVV10", "starting_structure": "a measured one from the Crystallography Open Database"}, "values": {"static_permittivity": 6.34, "electronic_permittivity": 2.8, "ionic_permittivity": 3.53, "refractive_index": 1.67, "principal_refractive_indices": [1.631, 1.69, 1.701], "birefringence": 0.07, "reflectance_below_the_gap": 0.064, "electronic_polarisability_Å3_per_formula_unit": 14.9, "static_permittivity_tensor": [[5.94, -0.3, -1.54], [-0.3, 5.14, -0.46], [-1.54, -0.46, 7.92]], "electronic_permittivity_tensor": [[2.77, 0.06, 0.09], [0.06, 2.82, -0.05], [0.09, -0.05, 2.82]], "born_charges_e": [{"site": "N", "mean": -0.75, "tensor": [[-0.59, -0.14, -0.02], [-0.15, -0.84, -0.02], [0.02, 0.04, -0.83]]}, {"site": "H1", "mean": 0.34, "tensor": [[0.25, -0.03, -0.02], [-0.09, 0.5, 0.1], [-0.07, 0.04, 0.27]]}, {"site": "H2", "mean": 0.62, "tensor": [[0.26, -0.05, -0.05], [0.01, 1.3, 0.13], [-0.05, 0.06, 0.3]]}, {"site": "H3", "mean": 0.43, "tensor": [[0.23, -0.01, -0.04], [0.01, 0.27, -0.16], [0.01, -0.11, 0.79]]}, {"site": "H4", "mean": 0.54, "tensor": [[0.95, 0.33, 0.22], [0.15, 0.34, 0.1], [0.21, 0.15, 0.33]]}, {"site": "H5", "mean": 0.5, "tensor": [[0.73, -0.1, -0.27], [-0.03, 0.31, 0], [-0.2, 0.03, 0.46]]}, {"site": "H6", "mean": 0.33, "tensor": [[0.32, -0.1, 0.08], [-0.03, 0.32, -0.05], [0.07, -0.08, 0.35]]}, {"site": "Cu", "mean": 1.62, "tensor": [[1.46, 0.17, 0.19], [0.1, 1.48, -0.26], [0.34, -0.29, 1.92]]}, {"site": "Sn", "mean": 3.79, "tensor": [[3.75, 0.02, 0.28], [0.2, 3.53, -0.32], [-0.19, -0.08, 4.07]]}, {"site": "O1", "mean": -1.45, "tensor": [[-1.52, 0, -0.1], [0.04, -1.1, 0.16], [-0.01, 0.09, -1.74]]}, {"site": "O2", "mean": -1.55, "tensor": [[-1.45, -0.2, -0.01], [-0.21, -1.8, -0.07], [-0.03, -0.15, -1.41]]}, {"site": "O3", "mean": -1.71, "tensor": [[-1.8, 0.2, -0.04], [0.14, -1.82, 0.09], [-0.03, 0.12, -1.52]]}], "infrared_active_frequencies_cm-1": [85, 115, 152, 195, 205, 222, 249, 265, 302, 306, 341, 447, 470, 478, 504, 541, 649, 674, 792, 870, 920, 1021, 1086, 1116, 1272, 1646, 1671, 3260, 3313, 3388, 3439, 3497, 3536], "permittivity_that_each_adds": [0.68, 0.15, 0.47, 0.1, 0.08, 0.41, 0.12, 0.28, 0.12, 0.18, 0.04, 0.12, 0.04, 0.08, 0.07, 0.12, 0.06, 0.08, 0.05, 0.06, 0.04, 0.02, 0.02, 0.01, 0.02, 0.0, 0.0, 0.02, 0.03, 0.01, 0.01, 0.0, 0.02], "other_optical_frequencies_cm-1": [134, 152, 167, 191, 223, 304, 321, 334, 374, 421, 426, 470, 552, 600, 663, 741, 838, 925, 1043, 1083, 1208, 1336, 1643, 1686, 3266, 3300, 3382, 3436, 3495, 3526], "highest_polar_longitudinal_frequency_cm-1": 3577}, "ground_state": {"method": "r²SCAN+rVV10", "program": "dft", "energy_above_hull_meV_per_atom": 17, "magnetic_order": "antiferromagnetic"}, "notes_on_the_results": {"notes": ["Of the 3.53 that the ions add to the mean permittivity, 0.68 comes from the vibration at 85 cm⁻¹ (kinetic energy 57% Cu, 18% Sn and 16% O), 0.47 from that at 152 cm⁻¹ (40% O, 26% Cu and 16% N) and 0.41 from that at 222 cm⁻¹ (43% O, 29% Sn and 12% N). The polar vibrations' mean frequency, weighted by what each adds and taken over inverse squares, is 153 cm⁻¹.", "The lowest optical vibration's kinetic energy is 57% Cu, 18% Sn and 16% O, and the highest one's 94% H.", "The structure's symmetry forbids piezoelectricity.", "For comparison, the crystal was relaxed again and calculated wholly in PBEsol, with a U of 7 eV on Cu, without dispersion forces. Its volume there is 0.5% larger. Its gap on the k-mesh is then 2.17 eV. That gives a mean electronic permittivity of 3.22 and a static one of 7.32, with the lowest vibration at 77 cm⁻¹. That relaxation, and any run in PBEsol with phonons or Berry phases, count in this record's times, but not in its values."]}, "run_times": {"this_property": ["r²SCAN+rVV10 finite-difference Γ-point phonons with their ground state (44 atoms, 60 k-points, spin-polarised): 23 min on 16 vCPUs (AMD EPYC).", "r²SCAN+rVV10 single point with Berry-phase polarisation, 67 runs (44 atoms, 90 k-points, spin-polarised): 15 to 48 s each on 16 vCPUs (AMD EPYC), summing to 38 min.", "HSE06 single point (44 atoms, 18 k-points, spin-polarised): 32 s on 16 vCPUs (AMD EPYC).", "HSE06 DFPT permittivity and Born charges with their ground state (44 atoms, 18 k-points, further k-points of its own for the field's response, spin-polarised): 4.2 min on 32 vCPUs (AMD EPYC).", "PBEsol+U single point, 2 runs (44 atoms, 30 k-points, spin-polarised): 8 s each on 16 vCPUs (AMD EPYC).", "PBEsol+U search for the lowest filling of the orbitals (44 atoms, 8 k-points, spin-polarised, light settings): 14 s on 4 vCPUs (AMD EPYC).", "PBEsol+U relaxation, 2 runs (44 atoms, spin-polarised): 22 s (120 k-points, 2 steps) and 26 s (30 k-points, 11 steps) on 16 vCPUs (AMD EPYC).", "PBEsol+U single point with band energies, 2 runs (44 atoms, 120 k-points, spin-polarised): 26 s (bands at 45 k-points) and 36 s (bands at 111 k-points) on 16 vCPUs (AMD EPYC).", "PBEsol+U DFPT Γ-point phonons, permittivity and Born charges with their ground state (44 atoms, 60 k-points, further k-points of its own for the field's response, spin-polarised): 3.6 min on 16 vCPUs (AMD EPYC).", "Together these used 20 vCPU-hours."]}}